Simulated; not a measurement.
{"film": "amorphous Ga–Zn oxide (Ga:Zn = 1:5)", "defect": "one F in place of an O", "series": "F atoms in place of O in amorphous Ga–Zn oxide (Ga:Zn = 1:5), from site to site", "method": "Plane-wave PAW DFT in our DFT code, at the one k-point (¼, ¼, ¼) and at the film's own fixed lattice. r²SCAN found the structures, with the middle of a smooth cutoff at 330 eV in the searches and then at 540 eV. HSE06, DD-PBE0 and HISS are single points at those structures, at 510 eV. DD-PBE0 has 1/ε∞ = 0.288 of exact exchange, by the film's calculated ε∞, and HISS is a double range-separated hybrid. An even number of electrons was relaxed without spin, and then tested for a lower magnetic state in r²SCAN, but not in the hybrids. \"HSE06, relaxed\" is no single point, but has each structure converged again in HSE06. At each charge DFT relaxed starting structures about the site. Where a first round of those gave a form of the wanted sort, with an even number of electrons, a learned potential proposed more. The lowest form of that sort was taken, which needn't be the lowest in the cell. Where hops were searched, it then settled, step by step, into any lower minimum that it reaches with its charge kept, either over less than 0.2 eV or, if that minimum is no hop away, by a way no higher than its lowest hop. The film wasn't annealed about it. At +1 it's the ion F⁻ at the chosen O's site, or within 2.5 Å of it. At −1, r²SCAN searched for a form that traps two further electrons on metals, of which one lies within 4.2 Å of that site or of the ion. Where there is none, or the level (+1/−1) lies over the conduction edge, it's a shallow donor as far as this search shows, and any such trap is at most metastable. Its starts had the ion at or beside its site, so that form and level are for an ion that has had no time to diffuse away. Parting into a neutral vacancy and a distant ion is often lower, and is estimated apart, where both were calculated. That adds the vacancy's formation energy to that of the added ion that is its cell's lowest in r²SCAN, with no interaction or barrier. Charge 0 wasn't searched, since all three traps of one electron that we tested gave it to the band in a larger cell. A formation energy has the Fermi level at the same method's conduction edge, counts F from ½F₂ and O from ½O₂ at rest, and has Kumagai and Oba's correction for a charge's images. A level (q/q′) is the Fermi level at which those charges' lowest forms tie. Unless they say otherwise, levels are counted from the same method's conduction edge in the perfect cell, with its atoms at rest, so a positive one is in the band. The valence edge is that cell's highest filled level, and a level under it means that the holes would rather be in the band. Two charges' forms may lie at different places, and what is calculated from both then includes the energy of that move. The edges are from a 2×2×2 mesh through Γ. Electrons that spread over more than a quarter of the atoms are the band's, and give no value. Atoms' charges and spins, lengths and harmonic wavenumbers are r²SCAN's, the last with all but the defect's own atoms held. A free energy adds the ideal gases, those atoms' modes and an O₂'s spin states, less the chosen O's three modes for each O of the film that those atoms include or replace, and no other change in the film's vibrations or edges. To see whether the glass itself had relaxed, each of r²SCAN's forms was undone and relaxed, which can miss a gain. A form one hop away wasn't, and may include one. It's the end of a hop that was recorded, and others may end lower. In, Ga and Zn count as bonded to O, F or N within 2.65, 2.35 and 2.5 Å, and to Cl within 0.35 more. Two anions are bonded within 2.1 Å, or 2.3 with Cl. A metal's count of O leaves out an added O₂. Its bond to O is broken or made if it passes that length by 0.15 Å on both sides. Coordinates are in Å from the middle of the defect's anions, or from the O that has most of a lone hole, as are a form's distances to the chosen site and to other forms. The film's change leaves out any atom that is added or taken out, with its bonds.", "film's_making": "The film is modelled by 7 cubic, periodic and stoichiometric cells of 150 atoms, with no surface and no hydrogen of their own. A learned potential cooled each from a melt, at 30 K/ps from 1,900 to 700 K, at no pressure. Most compositions were cooled more slowly, but those like this one then tend to crystallise. 1 more of this film's cells was dropped for beginning to crystallise. r²SCAN relaxed the cells to zero pressure, though a cube keeps a shear stress of about 1 GPa, and aged them: it put a vacancy (neutral, and +2) or a proton at each O, or a hydride beside each metal atom, relaxed, undid that and relaxed again, and kept any form that was over 0.04 eV lower with no O–O or metal–metal bond. A wider search can still find lower ones. A sputtered or ALD film isn't made so, and its structure may differ.", "known_errors": "At 30 sites of ten such defects in three compositions, r²SCAN's search was repeated with up to twice the starts and other random shakes. Of their 55 forms, 51 kept their energy within 0.05 eV. The other four differed by 0.3 to 0.5 eV (20 to 35% of r²SCAN's mean gap), two each way, so a search can miss a lower form. The two that fell were among the five traps beside F or Cl, so the level (+1/−1) may well be too high, there by 0.15 eV. In cells four times as large, relaxed again in r²SCAN at the lower cutoff and with no new search, 55 formation energies moved by 0.13 eV, and 39 levels by 0.12 (root mean squares; both about 9% of that gap). Those of charged added O, of two holes and of two trapped electrons moved by up to 0.5. At the same structures, 16 r²SCAN levels differed in VASP by 0.04 eV, and 47 formation energies by 0.08 (root mean squares; 3 and 6% of that gap). From each method's conduction edge, 27 two-electron levels of added O, and of N, F or Cl in an O's place, lay on average 0.60 eV higher in r²SCAN than in the RPA with G₀W₀'s edge, and 0.42 higher in HSE06 (20 and 14% of G₀W₀'s gap). DD-PBE0's and HISS's differed from the RPA's by 2 and 4% of it (root mean squares).", "lab_check": "No energy or level of this defect in an amorphous film was compared with a measurement, so those and their trends with composition are unchecked. In crystals, the enthalpies of making ZnF₂ and GaF₃ from their metals' oxides and F₂, with O₂ given off, were compared with measured ones, at 298 K and with r²SCAN's harmonic modes. HSE06's were 2.5% off (0.05 eV for each F; a root mean square), within our bar of 0.2 eV, r²SCAN's and DD-PBE0's 3%, and HISS's 6%. In crystalline In₂O₃ and ZnO, r²SCAN's search found no form that traps further electrons. That agrees with measured films of In₂O₃ and (Mg,Zn)O, in which F is a shallow donor, though most of their F gives no carrier. HSE06's gap of amorphous InGaZnO₄ is 21% under measured ones, and DD-PBE0's and HISS's are 8 to 9% over.", "cell": {"atoms": "Ga12 Zn60 O78", "side_Å": 12.41, "film's_density_g/cm³": 5.27}, "site": "cell 3, site 84 (Ga2Zn), an O that was chosen at random, apart from its cell's others", "that_O_in_the_perfect_film": {"its_metals_(and_how_many_O_each_has)": "Ga at 1.82 Å (4 O), Ga at 1.84 Å (4 O), Zn at 1.98 Å (4 O)", "Bader_charge_e": -1.34, "electron's_potential_energy_over_the_mean_at_O_eV": -0.28, "atoms_within_3.5_Å_of_it_xyz": "O 0.00 0.00 0.00; Ga 0.38 -0.55 -1.69; Ga -1.57 -0.25 0.93; Zn 1.41 1.14 0.79; O -0.99 -1.55 2.13; O 0.88 1.02 -2.54; O 0.68 0.83 2.69; O 1.69 -1.84 -1.52; Zn 2.16 -1.92 0.45; O -1.17 -0.91 -2.60; O 2.98 -0.08 0.45; O -2.98 -0.47 -0.26; O -2.19 1.29 1.73; O 1.34 2.98 0.17; Zn 0.63 2.87 -1.65; Ga 0.50 -1.02 3.22"}, "cell's_gap_eV": {"r²SCAN": 1.32, "HSE06": 2.51, "DD-PBE0": 3.58, "HISS": 3.39, "HSE06, relaxed": 2.53}, "calculated_static_permittivity_in_the_correction": 11.1, "charges": [{"charge": "+1", "starting_structures": "26, of which 1 went to another place or bonding", "it_is": "a fluoride ion", "its_anions": [{"atom": "F", "its_metals_(and_how_many_O_each_has)": "Ga at 1.86 Å (3 O), Zn at 2.08 Å (3 O)", "Bader_charge_e": -0.79}], "from_the_chosen_site_Å": 0.04, "film's_change": {"furthest_move": "Zn by 1.32 Å", "move_over_0.5_Å": "1 Zn, 1 Ga and 2 O", "bonds_broken": "2 Zn–O", "bonds_made": "1 Ga–O"}, "atoms_within_3.5_Å_xyz": "F 0.00 0.00 0.00; Ga 0.40 -0.59 -1.72; Zn 1.49 1.19 0.86; O 0.84 1.03 -2.48; Ga -2.39 -0.53 1.43; O 0.65 0.82 2.65; O -1.09 -1.59 2.15; O 1.69 -1.85 -1.46; O -1.17 -0.98 -2.53; Zn 2.22 -1.93 0.48; O 2.96 -0.07 0.47; O -2.98 -0.20 -0.29; O -2.29 1.31 1.78; O 1.32 2.99 0.20; Zn 0.63 2.90 -1.62; Ga 0.47 -1.03 3.21", "its_own_atoms'_wavenumbers_cm⁻¹": [466, 272, 152], "formation_energy_eV": {"r²SCAN": -0.49, "HSE06": -0.22, "DD-PBE0": 0.23, "HISS": 0.13, "HSE06, relaxed": -0.21}, "of_which_the_images'_correction_in_r²SCAN_eV": 0.15, "to_add_for_a_free_energy_eV": {"against": "1 bar of F₂ and 0.2 bar of O₂", "100 °C": -0.07}}, {"charge": "−1", "starting_structures": "51, of which 15 shared their charge with a band, or had no bond to hold it", "it_is": "a fluoride ion, with two electrons trapped near it", "its_anions": [{"atom": "F", "its_metals_(and_how_many_O_each_has)": "Zn at 1.95 Å (3 O), Zn at 1.98 Å (3 O)", "Bader_charge_e": -0.79}], "trapped_electrons": {"of_the_highest_filled_level": "Ga with 3 O has 24% (and gains 0.80 e), Zn with 3 O has 17% (and gains 0.38 e)", "closest_of_those_metals": "Ga–Zn at 2.49 Å, against 3.18 in the perfect film"}, "from_the_chosen_site_Å": 3.15, "film's_change": {"furthest_move": "Zn by 1.95 Å", "move_over_0.5_Å": "1 Zn, 3 O and 1 Ga", "bonds_broken": "3 Zn–O", "bonds_made": "1 Ga–O and 1 Zn–O"}, "atoms_within_3.5_Å_xyz": "F 0.00 0.00 0.00; Zn -1.45 -0.76 1.06; Zn 1.95 0.02 -0.36; Zn 0.16 -1.44 -2.46; O 1.94 -1.64 -1.48; O -1.78 -1.53 -1.84; O 2.64 0.16 1.45; O -2.97 0.31 1.02; Zn -1.13 1.92 -2.31; O -0.20 0.37 -3.22; O -1.72 -2.76 0.83; O 2.62 1.21 -1.73; Ga 1.51 -3.07 -0.19; O -1.04 -1.37 2.98; O -1.49 3.04 -0.80; Zn 2.37 -1.83 1.79", "its_own_atoms'_wavenumbers_cm⁻¹": [433, 186, 133], "trapped_electrons'_Kohn–Sham_level_from_the_conduction_edge_eV": {"r²SCAN": -0.62, "HSE06": -1.35, "DD-PBE0": -2.31, "HISS": -1.9, "HSE06, relaxed": -1.35}, "formation_energy_eV": {"r²SCAN": 0.34, "HSE06": 0.09, "DD-PBE0": -0.33, "HISS": -0.07, "HSE06, relaxed": 0.08}, "of_which_the_images'_correction_in_r²SCAN_eV": 0.12, "to_add_for_a_free_energy_eV": {"against": "1 bar of F₂ and 0.2 bar of O₂", "100 °C": -0.09}}], "between_the_charges'_forms_in_r²SCAN_Å": {"+1 and −1": 3.1}, "levels_from_the_conduction_edge_eV": {"(+1/−1)": {"r²SCAN": 0.42, "HSE06": 0.16, "DD-PBE0": -0.28, "HISS": -0.1, "HSE06, relaxed": 0.14}}, "stablest_of_these_charges_at_the_conduction_edge,_before_any_hop": {"r²SCAN": "+1", "HSE06": "+1", "DD-PBE0": "−1", "HISS": "−1", "HSE06, relaxed": "+1"}, "those_methods_agree_on_it": false, "formation_energy_of_this_site's_bare_vacancy,_before_any_settling_elsewhere,_by_charge_eV": {"+2": {"r²SCAN": 3.82, "HSE06": 4.17, "DD-PBE0": 5.14, "HISS": 5.16, "HSE06, relaxed": 4.18}, "0": {"r²SCAN": 4.05, "HSE06": 3.88, "DD-PBE0": 3.98, "HISS": 4.35, "HSE06, relaxed": 3.88}}, "energy_of_filling_it_from_½F₂,_with_electrons_at_the_conduction_edge_eV": {"from charge 0 to +1": {"r²SCAN": -4.54, "HSE06": -4.11, "DD-PBE0": -3.76, "HISS": -4.22, "HSE06, relaxed": -4.09}, "from charge +2 to +1": {"r²SCAN": -4.31, "HSE06": -4.39, "DD-PBE0": -4.92, "HISS": -5.03, "HSE06, relaxed": -4.39}}, "if_it_parts_into_that_vacancy_and_a_distant_ion": {"added_ions_compared_in_this_cell": 2, "formation_energy_of_the_lowest_at_−1_eV": {"r²SCAN": -3.33, "HSE06": -3.43, "DD-PBE0": -3.94, "HISS": -4.06, "HSE06, relaxed": -3.44}, "its_sum_with_the_neutral_vacancy's_eV": {"r²SCAN": 0.71, "HSE06": 0.45, "DD-PBE0": 0.04, "HISS": 0.3, "HSE06, relaxed": 0.44}, "that_sum_over_the_searched_form_at_−1_eV": {"r²SCAN": 0.37, "HSE06": 0.36, "DD-PBE0": 0.37, "HISS": 0.37, "HSE06, relaxed": 0.36}, "level_(+1/−1)_with_that_sum,_from_the_conduction_edge_eV": {"r²SCAN": 0.6, "HSE06": 0.34, "DD-PBE0": -0.09, "HISS": 0.08, "HSE06, relaxed": 0.32}}, "notes": ["At charge −1 the ion lies 3.1 Å from its site, so that form may be better seen as an added ion near a neutral vacancy.", "In r²SCAN, HSE06 and relaxed HSE06 it's a shallow donor here, unless the ion can leave its site behind, and this form at −1 is at most metastable."], "note_on_the_runs": "A run of rough relaxations has up to four, with the time of all and the steps of the longest.", "run_times": ["rough r²SCAN relaxations of a search, in our DFT code, 39 runs (150 atoms): 62 to 2,025 s each on 4 vCPUs (AMD EPYC, Intel Xeon).", "relaxations with a learned potential, and not DFT (150 atoms): 5 s on one shared H100.", "r²SCAN relaxation and single point, in our DFT code, 3 runs (150 atoms): 205 to 567 s each on 8 vCPUs (Intel Xeon).", "single points in HSE06, DD-PBE0, HISS, with the search for lower states, in our DFT code, 3 runs (150 atoms): 50 to 57 s each on one H100.", "HSE06 relaxation and single point, in our DFT code, 3 runs (150 atoms): 20 to 21 s each on one H100.", "r²SCAN force constants by finite differences, in our DFT code, 3 runs (150 atoms): 196 to 590 s each on 8 vCPUs (Intel Xeon).", "the molecule F₂ in each method, with its modes, in our DFT code (2 atoms): 238 s on 8 vCPUs (AMD EPYC 9755).", "the molecule O₂ in each method, in our DFT code (2 atoms): 270 s on 8 vCPUs (AMD EPYC).", "single points in r²SCAN, HSE06, DD-PBE0, HISS, with the search for lower states, in our DFT code (150 atoms): 154 s on one H100.", "single points in HSE06, with the search for lower states, in our DFT code (150 atoms): 33 s on one H100."]}